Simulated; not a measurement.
{"formula": "Ba2SrBiO5", "space_group": "Cmc2_1", "property": "relaxed structure and formation energy", "method": {"name": "r²SCAN", "program": "dft", "known_error": "On oxides and halides in our tests, it missed measured formation enthalpies by 0.07 eV per atom and volumes by 1% on average. Its competing phases and elements may have used any of our builds. Put on one zero, their energies agreed within 0.13 meV per atom in nine of ten, but about one magnetic run in fifty ended in another state."}, "notes": ["A learned potential took the relaxation's first steps, and DFT finished it. No distortion of lower symmetry was looked for, except any that an order of spins or orbitals brings, so the crystal may be unstable against one.", "The values with spin–orbit coupling rest on a further run, with no atom moved. All the others leave it out. In our tests on four compounds of Pb, formation energies lay 0.12 eV per atom below measured enthalpies on average without the coupling, and 0.03 below with it.", "The hull is built from a list of measured and predicted phases of these elements, in the same method. Most of those were relaxed by a learned potential and then loosely by DFT, which in a few left the potential's cell as it was.", "Without spin–orbit coupling, which lowers free atoms of Tl, Pb, Bi and Po, the cohesive energy is too high.", "The states at the Fermi level are averaged over about 0.1 eV.", "A label such as Ba1 counts that element's sites, in the structure's order.", "The formation energy is relative to bcc Ba, fcc Sr (ferromagnetic in r²SCAN, unlike the real metal; the moments lower that metal by about 8 meV per Sr atom), rhombohedral Bi and O₂ molecules.", "Our list of phases has no other structure of this formula, so none was compared."], "caution": "Some of these results are doubtful; see the notes after them.", "values": {"formation_energy_eV_per_atom": -2.312, "energy_above_hull_meV_per_atom": 91, "cohesive_energy_eV_per_atom": 4.8, "band_gap_eV": 0.0, "states_at_fermi_level_per_eV_per_atom": 0.09, "unenhanced_sommerfeld_coefficient_mJ_per_K2_per_mol_of_atoms": 0.21, "density_g_per_cm3": 6.58, "volume_Å3_per_atom": 18.25, "magnetic_order": "none", "formation_energy_with_spin_orbit_eV_per_atom": -2.265, "band_gap_with_spin_orbit_eV": 0.0, "states_at_fermi_level_with_spin_orbit_per_eV_per_atom": 0.09, "dimensions_of_bonding": 3, "is_polar": true, "nearest_neighbours_Å": {"Bi–O": 2.08, "Sr–O": 2.43, "Ba–O": 2.54}, "neighbours": {"Ba1": "8 O at 2.54 to 2.99 Å", "Ba2": "8 O at 2.67 to 3.14 Å", "Sr": "6 O at 2.43 to 2.59 Å [SrO₆ octahedron, angles 77 to 106°]", "Bi": "5 O at 2.08 to 2.31 Å [BiO₅ trigonal bipyramid]", "O1": "2 Bi at 2.16 Å (127° apart), 1 Sr at 2.59 Å and 2 Ba at 2.95 and 3.14 Å", "O2": "3 Ba (1 at 2.54 and 2 at 2.67 Å) and 2 Sr at 2.58 Å", "O3": "1 Bi at 2.31 Å, 2 Sr at 2.56 Å and 3 Ba (1 at 2.96 and 2 at 2.99 Å)", "O4": "1 Bi at 2.21 Å, 1 Sr at 2.43 Å and 4 Ba (2 at 2.92 and 2 at 3.14 Å)", "O5": "1 Bi at 2.08 Å and 4 Ba (2 at 2.80 and 2 at 2.84 Å)"}, "shortest_distances_of_other_pairs_Å": {"Ba–Sr": 3.35, "Sr–Bi": 3.52, "Ba–Bi": 3.79, "Ba–Ba": 3.88, "Sr–Sr": 3.88, "Bi–Bi": 3.88}, "lowest_mixture_of_other_formulas": [{"formula": "Ba6SrBi3O14", "space_group": "P1", "share_of_atoms": 0.533, "formation_energy_eV_per_atom": -2.264, "structure_is_from": "our own calculations"}, {"formula": "Ba3Bi2O6", "space_group": "P-1", "share_of_atoms": 0.244, "formation_energy_eV_per_atom": -2.222, "structure_is_by_analogy": true}, {"formula": "SrO", "space_group": "Fm-3m", "share_of_atoms": 0.178, "formation_energy_eV_per_atom": -2.976, "structure_is_from": "the Materials Project"}, {"formula": "BaO", "space_group": "Fm-3m", "share_of_atoms": 0.044, "formation_energy_eV_per_atom": -2.759, "structure_is_from": "the Materials Project"}], "energy_above_that_mixture_meV_per_atom": 91}, "structure": {"cell": {"a": 3.877, "b": 14.954, "c": 11.336}, "sites": [["Ba", "4a", 0, 0.1103, 0], ["Ba", "4a", 0, 0.1451, 0.4065], ["Sr", "4a", 0, 0.2214, 0.684], ["Bi", "4a", 0, 0.4716, 0.2325], ["O", "4a", 0, 0.0496, 0.6528], ["O", "4a", 0, 0.2785, 0.0336], ["O", "4a", 0, 0.3302, 0.3149], ["O", "4a", 0, 0.384, 0.6922], ["O", "4a", 0, 0.4897, 0.9088]], "relaxed_in": "r²SCAN", "before_relaxation": {"source": "a calculated one from the Alexandria database", "space_group": "Cmc2_1", "cell": {"a": 3.9, "b": 15.085, "c": 11.638}, "sites": [["Ba", "4a", 0, 0.1089, 0], ["Ba", "4a", 0, 0.1468, 0.4058], ["Sr", "4a", 0, 0.2212, 0.6816], ["Bi", "4a", 0, 0.4718, 0.2329], ["O", "4a", 0, 0.0504, 0.6498], ["O", "4a", 0, 0.2779, 0.0332], ["O", "4a", 0, 0.3296, 0.3122], ["O", "4a", 0, 0.3837, 0.6899], ["O", "4a", 0, 0.489, 0.9078]]}}, "notes_on_the_results": {"notes": ["Through its 8 O, Ba1 shares faces with 3 Ba, edges with 3 Ba, 3 Sr and 4 Bi, and corners with 4 Ba and 3 Sr. Through its 8 O, Ba2 shares faces with 3 Ba and 1 Sr, edges with 3 Ba, 2 Sr and 2 Bi, and corners with 4 Ba, 2 Sr and 3 Bi. Through its 6 O, Sr shares a face with 1 Ba, edges with 5 Ba, 2 Sr and 2 Bi, and corners with 5 Ba and 1 Bi. Through its 5 O, Bi shares edges with 6 Ba and 2 Sr, and corners with 3 Ba, 1 Sr and 2 Bi (Bi–O–Bi 127°).", "No moments survive from a start with parallel spins.", "Its electrons could fill whole bands, but these overlap the next by at least 1.57 eV.", "By the formula's charges, its Bi has a partly filled s shell, so in the real crystal those ions may split into two valences and open a gap. In our tests BaBiO₃, SrBiO₃ and BiO₂ were metals with one Bi site, but had gaps in lower forms with two."]}, "run_times": {"relaxation_and_ground_state": ["The learned potential PET-MAD, first guess at the structure, which DFT may not use (18 atoms): 9 s on 4 vCPUs (AMD EPYC).", "r²SCAN single point, 2 runs (18 atoms): 24 s (81 k-points, light settings) and 28 s (24 k-points, spin-polarised) on 4 vCPUs (Intel Xeon).", "r²SCAN single point, 2 runs (18 atoms): 23 s (81 k-points, spin-polarised, light settings) and 34 s (324 k-points) on 16 vCPUs (Intel Xeon).", "r²SCAN relaxation (18 atoms, 144 k-points, 7 steps): 59 s on 16 vCPUs (Intel Xeon).", "r²SCAN single point with band energies (18 atoms, 180 k-points, bands at 150 k-points): 30 s on 16 vCPUs (Intel Xeon).", "r²SCAN single point with density of states (18 atoms, 81 k-points, 648-point k-mesh for the density of states): 94 s on 16 vCPUs (Intel Xeon).", "r²SCAN+SOC single point with density of states (18 atoms, 81 k-points, 648-point k-mesh for the density of states): 2.4 min on 16 vCPUs (Intel Xeon).", "Together these used 1.8 vCPU-hours."]}}